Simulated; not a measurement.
{"formula": "Ag3PSe4", "space_group": "Pmn2_1", "property": "a calculation that gave no result", "of": {"calculation": "a switching path"}, "method": {"name": "a switching path, for the crystal as relaxed in r²SCAN", "program": "The DFT code for the ground state"}, "notes": ["The remaining notes are on the crystal's structure and ground state.", "r²SCAN puts Cu's and Ag's filled d levels too high, so such a compound's gap is typically 0.6 to 1.1 eV too narrow, and can close."], "caution": "The crystal's structure or ground state is in some doubt; see the notes after the results.", "structure": {"cell": {"a": 7.957, "b": 7.346, "c": 6.675}, "sites": [["Ag", "2a", 0, 0.1626, 0], ["Ag", "4b", 0.2045, 0.2793, 0.3771], ["P", "2a", 0, 0.7986, 0.4069], ["Se", "2a", 0, 0.0644, 0.5688], ["Se", "2a", 0, 0.811, 0.0736], ["Se", "4b", 0.225, 0.6372, 0.5024]], "relaxed_in": "r²SCAN", "starting_structure": "a calculated one from the Materials Project"}, "ground_state": {"method": "r²SCAN", "program": "dft", "energy_above_hull_meV_per_atom": 2, "magnetic_order": "none"}, "notes_on_the_results": {"notes": ["The reference, a non-polar structure from which the polarisation would be measured, couldn't be relaxed, or changed too far as it relaxed.", "The remaining notes are on the crystal's structure and ground state.", "The crystal's relaxation moved far from the starting structure."]}, "run_times": {"this_calculation": ["r²SCAN relaxation, unconverged (16 atoms, 48 k-points, 30 steps): 2.6 min on 16 vCPUs (AMD EPYC).", "r²SCAN relaxation, 3 runs (16 atoms): from 36 s (64 k-points, 8 steps) to 69 s (294 k-points, 6 steps) on 16 vCPUs (AMD EPYC), summing to 2.5 min.", "r²SCAN single point (16 atoms, 294 k-points): 17 s on 16 vCPUs (AMD EPYC).", "Together these used 86 vCPU-minutes."]}}